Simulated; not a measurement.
{"material": "Fm-3m ScS(100) on Fm-3m Co(100)", "family": "joints between two conductors", "design": {"substrate": "Co Fm-3m", "film": "ScS", "fit": 1}, "method": "One abrupt interface between two stoichiometric slabs in vacuum, at 0 K, with the film strained to the substrate. Indices are on the axes of each space group's standard setting. Each crystal was relaxed beforehand in r²SCAN+rVV10 in VASP. The learned potential PET-MAD ranked its faces and endings, and with D3 chose the arrangement, and but for magnetic metals and some other magnets set the film's thinning and inner displacements and each slab's far face, which DFT holds as they are. r²SCAN+rVV10 in our DFT code (PAW, 480 eV, dipole correction) relaxed up to 6 Å on each side of the interface, and the same atoms of each slab alone, for up to three pairs of endings. The values are those of the pair with the highest work of separation less the cost of its two cuts, which is the potential's less what the bare slabs gain in DFT.", "check_against_measurements": {"summary": "The works were compared with published values for 30 pairs. The 6 pairs of solid elements, whose values rest on estimated surface energies, were 0.27 J/m² off (root mean square), but the 24 of a metal on a carbide, nitride or boride, mostly measured as liquid drops and then raised by 28% (the median by which the solid metals' calculated surface energies exceed their liquids' measured surface tensions), were 1.3 J/m² too high on average, and their differences hardly beat predicting none (1.15 against 1.26 J/m²). The work functions of 41 faces, nearly all of elements, were 0.31 eV off, and 0.11 eV too low on average. Works between other compounds, and the distance, are unchecked. About a fifth of the library was added after this comparison: most of its magnets, ordered alloys and semimetals, every crystal of over 24 atoms, and those with Pr, Nd or a noble gas.", "properties": {"work of separation": {"bar": "missed, with an error in a change of 1.18 J/m², against a bar of 0.45 and 1.44 for predicting no change", "least_change_taken_as_resolved": "1.45 J/m²"}, "contact potential": {"bar": "missed, with an error in a change of 0.41 eV, against a bar of 0.30 and 0.82 for predicting no change", "least_change_taken_as_resolved": "0.45 eV"}}}, "warnings": ["Nothing tests how far the two crystals would react in time, or whether this interface could be grown. Other faces, endings or oxygen contents can give very different values."], "substrate": {"formula": "Co", "space_group": "Fm-3m", "lattice_lengths_A": [3.502, 3.502, 3.502], "face": "(100)", "cells_in_the_ending": 1, "outer_planes_before_relaxing": "Co, Co at 1.8 Å", "bare_work_function_eV": 4.53}, "film": {"formula": "ScS", "space_group": "Fm-3m", "lattice_lengths_A": [5.205, 5.205, 5.205], "face": "(100)", "cells_in_the_ending": 1, "outer_planes_before_relaxing": "ScS, ScS at 2.6 Å", "on_the_relaxed_bare_face": "each element's outermost atom lies at a depth of 0.0 Å for S and 0.3 Å for Sc", "note": "The lattice lengths are the unstrained crystal's, and the bare levels the strained film's.", "bare_work_function_eV": 2.78}, "fit": "4 cells of ScS(100) on 9 of Co(100), with [01-1] along [011], in 55.2 Å² and 103 atoms; the film is strained by +0.9% and +0.9% in the plane and +0.0% along its normal", "values": {"work_of_separation_J_per_m2": 2.01, "shortest_distance_across_A": 2.2, "contact_potential_eV": -1.75}, "standard_errors": {}, "definitions": {"work_of_separation_J_per_m2": "The energy to part the interface into two relaxed slabs, with the film still strained.", "shortest_distance_across_A": "The shortest distance between an atom of the substrate and one of the film.", "contact_potential_eV": "The film's work function less the substrate's, on the bare faces that join."}, "search": ["the learned potential PET-MAD, with D3's dispersion, relaxed 32 placings, and has a work of separation of 2.96 J/m² for this one", "ScS ends, before relaxing and in one cell of its face, in ScS, ScS at 2.6 Å", "the potential has no spin, and was given Ni in place of Co", "in the search, ferromagnetic Co kept its bulk's structure throughout"], "other_endings": [], "bonding": "shortest distance across 2.20 Å (S–Co, the film's atom first); contacts within 1.17 times their covalent radii and 0.7 Å of both atoms' shortest: S–Co 16.3 per nm² at 2.20–2.66 Å, Sc–Co 21.7 per nm² at 2.57–2.92 Å", "structure": {"cell_A": [[7.429, 0.0, 0.0], [0.0, 7.429, 0.0], [0.0, 0.0, 38.4]], "symbols": "Co Co Co Co Co Co Co Co Co Co Co Co Co Co Co Co Co Co Co Co Co Co Co Co Co Co Co Co Co Co Co Co Co Co Co Co Co Co Co Co Co Co Co Co Co Co Co Co Co Co Co Co Co Co Co Co Co Co Co Co Co Co Co Sc S Sc S Sc S Sc S Sc S Sc S Sc S Sc S Sc S Sc S Sc S Sc S Sc S Sc S Sc S Sc S Sc S Sc S Sc S Sc S", "substrate_atoms": 63, "positions_from_the_learned_potential_A": [[0.0, 0.0, 7.67], [1.24, 1.24, 9.42], [0.0, 0.0, 11.17], [1.24, 1.24, 12.92], [0.0, 0.0, 14.68], [1.24, 1.24, 16.43], [0.0, 0.0, 18.18], [0.0, 2.48, 7.67], [1.24, 3.71, 9.42], [0.0, 2.48, 11.17], [1.24, 3.71, 12.92], [0.0, 2.48, 14.68], [1.24, 3.71, 16.43], [0.0, 2.48, 18.18], [0.0, 4.95, 7.67], [1.24, 6.19, 9.42], [0.0, 4.95, 11.17], [1.24, 6.19, 12.92], [0.0, 4.95, 14.68], [1.24, 6.19, 16.43], [0.0, 4.95, 18.18], [2.48, 0.0, 7.67], [3.71, 1.24, 9.42], [2.48, 0.0, 11.17], [3.71, 1.24, 12.92], [2.48, 0.0, 14.68], [3.71, 1.24, 16.43], [2.48, 0.0, 18.18], [2.48, 2.48, 7.67], [3.71, 3.71, 9.42], [2.48, 2.48, 11.17], [3.71, 3.71, 12.92], [2.48, 2.48, 14.68], [3.71, 3.71, 16.43], [2.48, 2.48, 18.18], [2.48, 4.95, 7.67], [3.71, 6.19, 9.42], [2.48, 4.95, 11.17], [3.71, 6.19, 12.92], [2.48, 4.95, 14.68], [3.71, 6.19, 16.43], [2.48, 4.95, 18.18], [4.95, 0.0, 7.67], [6.19, 1.24, 9.42], [4.95, 0.0, 11.17], [6.19, 1.24, 12.92], [4.95, 0.0, 14.68], [6.19, 1.24, 16.43], [4.95, 0.0, 18.18], [4.95, 2.48, 7.67], [6.19, 3.71, 9.42], [4.95, 2.48, 11.17], [6.19, 3.71, 12.92], [4.95, 2.48, 14.68], [6.19, 3.71, 16.43], [4.95, 2.48, 18.18], [4.95, 4.95, 7.67], [6.19, 6.19, 9.42], [4.95, 4.95, 11.17], [6.19, 6.19, 12.92], [4.95, 4.95, 14.68], [6.19, 6.19, 16.43], [4.95, 4.95, 18.18], [0.63, 0.58, 30.43], [2.49, 6.15, 30.73], [2.49, 6.15, 28.05], [0.63, 0.58, 27.97], [0.63, 0.58, 25.44], [2.49, 6.16, 25.44], [2.49, 6.15, 22.81], [0.62, 0.57, 22.86], [0.69, 0.65, 20.25], [2.48, 6.16, 20.16], [4.35, 0.58, 30.43], [6.21, 6.15, 30.73], [6.21, 6.15, 28.05], [4.35, 0.58, 27.97], [4.35, 0.58, 25.44], [6.21, 6.16, 25.44], [6.21, 6.15, 22.73], [4.36, 0.57, 22.86], [4.29, 0.64, 20.26], [6.2, 6.14, 20.02], [0.63, 4.29, 30.43], [2.49, 2.44, 30.73], [2.49, 2.44, 28.05], [0.63, 4.3, 27.97], [0.63, 4.3, 25.44], [2.49, 2.44, 25.44], [2.49, 2.44, 22.93], [0.62, 4.3, 22.85], [0.71, 4.22, 20.25], [2.49, 2.43, 20.39], [4.35, 4.29, 30.43], [6.21, 2.44, 30.73], [6.21, 2.44, 28.05], [4.35, 4.3, 27.97], [4.35, 4.3, 25.44], [6.21, 2.44, 25.44], [6.21, 2.44, 22.81], [4.35, 4.31, 22.86], [4.27, 4.23, 20.25], [6.2, 2.44, 20.15]], "relaxed_positions_A": [[0.0, 0.0, 7.67], [1.24, 1.24, 9.42], [0.0, 0.0, 11.17], [1.24, 1.24, 12.92], [0.02, 0.02, 14.66], [1.25, 1.25, 16.48], [-0.05, -0.05, 18.01], [0.0, 2.48, 7.67], [1.24, 3.71, 9.42], [0.0, 2.48, 11.17], [1.24, 3.71, 12.92], [0.02, 2.48, 14.68], [1.25, 3.7, 16.48], [-0.03, 2.47, 18.19], [0.0, 4.95, 7.67], [1.24, 6.19, 9.42], [0.0, 4.95, 11.17], [1.24, 6.19, 12.92], [0.02, 4.93, 14.66], [1.25, 6.19, 16.39], [-0.05, 5.0, 18.01], [2.48, 0.0, 7.67], [3.71, 1.24, 9.42], [2.48, 0.0, 11.17], [3.71, 1.24, 12.92], [2.48, 0.02, 14.68], [3.7, 1.25, 16.48], [2.48, -0.04, 18.19], [2.48, 2.48, 7.67], [3.71, 3.71, 9.42], [2.48, 2.48, 11.17], [3.71, 3.71, 12.92], [2.48, 2.48, 14.69], [3.7, 3.7, 16.48], [2.48, 2.47, 18.29], [2.48, 4.95, 7.67], [3.71, 6.19, 9.42], [2.48, 4.95, 11.17], [3.71, 6.19, 12.92], [2.48, 4.93, 14.68], [3.7, 6.19, 16.39], [2.48, 4.97, 18.19], [4.95, 0.0, 7.67], [6.19, 1.24, 9.42], [4.95, 0.0, 11.17], [6.19, 1.24, 12.92], [4.93, 0.02, 14.66], [6.19, 1.25, 16.39], [5.0, -0.05, 18.0], [4.95, 2.48, 7.67], [6.19, 3.71, 9.42], [4.95, 2.48, 11.17], [6.19, 3.71, 12.92], [4.94, 2.48, 14.68], [6.19, 3.7, 16.4], [4.99, 2.47, 18.19], [4.95, 4.95, 7.67], [6.19, 6.19, 9.42], [4.95, 4.95, 11.17], [6.19, 6.19, 12.92], [4.93, 4.93, 14.66], [6.19, 6.19, 16.24], [5.0, 5.0, 18.01], [0.63, 0.58, 30.48], [2.49, 6.15, 30.78], [2.49, 6.15, 28.1], [0.63, 0.58, 28.02], [0.63, 0.58, 25.49], [2.49, 6.16, 25.49], [2.49, 6.15, 22.87], [0.62, 0.57, 22.91], [0.69, 0.65, 20.37], [2.48, 6.17, 20.26], [4.35, 0.58, 30.48], [6.2, 6.15, 30.78], [6.21, 6.15, 28.1], [4.35, 0.58, 28.02], [4.35, 0.58, 25.49], [6.2, 6.16, 25.49], [6.2, 6.15, 22.79], [4.36, 0.57, 22.91], [4.28, 0.65, 20.36], [6.2, 6.16, 20.03], [0.63, 4.29, 30.48], [2.49, 2.44, 30.78], [2.49, 2.44, 28.1], [0.63, 4.29, 28.02], [0.63, 4.3, 25.49], [2.49, 2.44, 25.49], [2.49, 2.44, 22.95], [0.62, 4.31, 22.91], [0.7, 4.24, 20.37], [2.49, 2.44, 20.49], [4.35, 4.29, 30.48], [6.2, 2.44, 30.78], [6.21, 2.44, 28.1], [4.35, 4.29, 28.02], [4.35, 4.3, 25.49], [6.2, 2.44, 25.49], [6.2, 2.44, 22.87], [4.36, 4.31, 22.91], [4.28, 4.24, 20.37], [6.2, 2.45, 20.26]], "largest_force_eV_per_A": 0.073}, "run_times": ["structure search with the learned potential PET-MAD and D3 (103 atoms): 125 s on 16 vCPUs (AMD EPYC).", "r²SCAN+rVV10 relaxation of a slab in our DFT code, 3 runs (40 to 103 atoms): 27 to 505 s each on 16 vCPUs (AMD EPYC, Intel Xeon).", "r²SCAN+rVV10 single point of a slab in our DFT code, 3 runs (40 to 103 atoms): 11 to 531 s each on 16 vCPUs (AMD EPYC, Intel Xeon)."]}